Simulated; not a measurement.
{"formula": "In7AlP8", "space_group": "F-43m", "property": "pair of antisites", "of": {"defect": "Al and In on each other's sites", "charge": 0}, "method": {"name": "r²SCAN+rVV10 supercell, relaxed in a fixed cell", "program": "dft", "known_error": "It wasn't checked against measurement; in seven tests a larger cell changed it by up to 0.34 eV, and may change it by more where the two atoms aren't neighbours or leave their sites."}, "notes": ["Two nearby atoms of unlike elements, from among Al and In, were exchanged in a supercell of 64 atoms that repeats every 11.7 Å, and all atoms were relaxed in the fixed cell.", "Only the neutral defect was calculated, though in a crystal with a gap a charged one may cost less.", "An element's sites are numbered in the order in which the structure lists them.", "The remaining notes are on the crystal's structure and ground state.", "The gap in r²SCAN+rVV10 is typically 20 to 30% too narrow, by our tests."], "values": {"energy_to_exchange_two_nearby_atoms_eV": -0.23}, "structure": {"cell": {"a": 11.663}, "sites": [["In", "4a", 0, 0, 0], ["In", "24g", 0.0006, 0.25, 0.25], ["Al", "4b", 0.5, 0.5, 0.5], ["P", "16e", 0.3806, 0.3806, 0.3806], ["P", "16e", 0.875, 0.875, 0.875]], "relaxed_in": "r²SCAN+rVV10", "starting_structure": "an ordered model of a disordered alloy, made by putting other elements into a structure from the Materials Project or the Crystallography Open Database and relaxing it with the learned potential PET-OMat"}, "ground_state": {"method": "r²SCAN+rVV10", "program": "dft", "energy_above_hull_meV_per_atom": 9, "magnetic_order": "none"}, "notes_on_the_results": {"notes": ["The cheapest pair is Al–In1 (5.83 Å), whose exchange takes −0.23 eV. Since that is below zero, the crystal is lower with some atoms exchanged than in this order.", "The mean distance to the atoms that were nearest to each site goes from 2.41 to 2.56 Å with In on Al's site (4 P) and from 2.52 to 2.38 Å with Al on In1's site (4 P).", "The crystal's gap in r²SCAN+rVV10 is 1.35 eV, and the swap leaves no level deep in it, and no free electrons or holes.", "A learned potential (PET-OMat) gave DFT its first guesses, and found no other low minimum by pushing the atoms around this pair, leaving aside any in which it goes back. Also relaxed: Al–In2 (4.12 Å), 0.08 eV higher."]}, "run_times": {"this_property": ["The learned potential PET-OMat, relaxations of a supercell with an antisite pair (64 atoms, 2 defect positions): 23 s on 16 vCPUs (AMD EPYC).", "r²SCAN+rVV10 relaxation in a fixed cell, 3 runs (64 atoms, 4 k-points, 4 steps): 18 to 22 s each on 16 vCPUs (AMD EPYC), summing to 58 s.", "r²SCAN+rVV10 single point, 6 runs (64 atoms): from 24 s (4 k-points, spin-polarised) to 57 s (3×3×3 k-mesh) on 16 vCPUs (AMD EPYC), summing to 3.1 min.", "r²SCAN+rVV10 single point, 2 runs (16 atoms): 7 s (16 k-points) and 14 s (108 k-points) on 4 vCPUs (AMD EPYC).", "Together these used 73 vCPU-minutes.", "Its runs, timed or not, include those on the perfect crystal."]}}